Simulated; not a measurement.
{"formula": "CsNbB2O6", "space_group": "Pmn2_1", "property": "orbital make-up of the electronic states", "method": {"name": "r²SCAN, with Löwdin's projections of the states", "program": "our DFT code", "known_error": "In our tests on 61 crystals, our DFT code and VASP agreed within 0.05 eV on a centre and 1 point on a share nine times in ten, but another choice of orbitals often changes a share by 10 to 60% of itself, and typically moves a centre by 0.1 eV, or by 0.3 for an early metal's d and 0.7 for a metal's p."}, "notes": ["Our DFT code projects the states on free atoms' orbitals, made orthogonal by Löwdin's method, and our own script averages over energy, so counts and shares are approximate.", "A shell's centre is the mean energy of the middle 80% of its filled states, over all its element's atoms, and its marks are the means around their 10% and 90% points. Its count includes its share of the bonds, so a formally empty shell has one too.", "What a shell has below the lowest energy that is counted, as in the 2s bands of N, O and F, is left out, so its count can be short.", "Energies are from the valence-band top, and states are counted down to −12 eV, or −17 for Cs 5p. A shell may have gaps between its marks, so its centre is a mean and needn't be a level. Weight in a distant band can pull a mark far out, and the centre too.", "The shares of the highest filled and the lowest empty state are means over any states that are degenerate with them. Those within 0.3 eV can differ, since a flatter band nearby can outweigh that state.", "The rest of the states lies in shells that aren't named, such as most elements' outer s, or in no orbital, as between the atoms. Most metals' empty p shells aren't projected on, so their neighbours' counts and shares take in part of that weight.", "The empty d shell of Cs isn't projected on, so the other atoms' shares take in part of that weight.", "These states are calculated without spin–orbit coupling, which would split Cs 5p.", "The remaining notes are on the crystal's structure and ground state.", "In a wide-gap oxide of Ti, V, Nb, Ta, Mo or W, the gap in r²SCAN is typically 0 to 15% below the measured edge of absorption, by our tests."], "values": {"filled_shells": {"Cs 5p": {"electrons_per_atom": 6.0, "centre_eV": -6.0, "lower_mark_eV": -6.4, "upper_mark_eV": -4.8}, "Nb 4d": {"electrons_per_atom": 2.6, "centre_eV": -3.48, "lower_mark_eV": -6.3, "upper_mark_eV": -1.5}, "B 2p": {"electrons_per_atom": 1.1, "centre_eV": -4.47, "lower_mark_eV": -6.9, "upper_mark_eV": -2.2}, "O 2p": {"electrons_per_atom": 4.9, "centre_eV": -2.54, "lower_mark_eV": -6.1, "upper_mark_eV": -0.5}}, "shares_within_0.3_eV_of_the_valence_band_top_percent": {"O 2p": 97, "Nb 4d": 1, "the rest": 2}, "shares_within_0.3_eV_of_the_conduction_band_bottom_percent": {"Nb 4d": 73, "O 2p": 15, "B 2p": 10, "the rest": 2}, "shares_of_the_highest_filled_state_percent": {"O 2p": 98, "Nb 4d": 1, "the rest": 1}, "shares_of_the_lowest_empty_state_percent": {"Nb 4d": 74, "B 2p": 13, "O 2p": 12, "the rest": 1}}, "structure": {"cell": {"a": 7.579, "b": 3.996, "c": 9.766}, "sites": [["Cs", "2a", 0, 0.0305, 0], ["Nb", "2a", 0, 0.3859, 0.3897], ["B", "4b", 0.1632, 0.5111, 0.678], ["O", "2a", 0, 0.5346, 0.7439], ["O", "2a", 0, 0.937, 0.3889], ["O", "4b", 0.1765, 0.4408, 0.5429], ["O", "4b", 0.191, 0.4346, 0.2551]], "relaxed_in": "r²SCAN", "starting_structure": "a measured one from the Crystallography Open Database"}, "ground_state": {"method": "r²SCAN", "program": "our DFT code", "energy_above_hull_meV_per_atom": 0, "magnetic_order": "none"}, "notes_on_the_results": {"notes": ["The highest energy at which Cs 5p holds most of the states is −5.57 eV, with no empty range between that and the next filled states."]}, "run_times": {"this_property": ["Our DFT code, r²SCAN single point with density of states (20 atoms, 84 k-points, 672-point k-mesh for the density of states): 75 s on 16 vCPUs (AMD EPYC)."]}}